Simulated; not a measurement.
{"fragment": "I", "formula": "I", "covered_by": "acac*, 5 in the cell, or 3.1 a nm²", "abbreviations": {"acac": "acetylacetonate, C5H7O2"}, "face": "Ir(111)", "about": "Part of a network of reactions for the thermal atomic layer deposition of Ir on itself. The slab was cut from the crystal at rev-vdW-DF2's lattice (a = 3.859 Å), and is 11.1 Å thick, with its lowest 67% of atoms held. In rev-vdW-DF2's tests of this slab with Cl, CO and an adatom, a finer k-mesh than the energies' moved an energy of adsorption by up to 0.02 eV (1.0%), a wider cell (where the site was the same) by 0.05 eV (2.3%), and more held layers by 0.06 eV (2.9%), where the percentages are of those energies' mean size.", "method": "Plane-wave PAW DFT in our DFT code. rev-vdW-DF2 made the structures and vibrations, from starts that learned potentials proposed, and r²SCAN+rVV10, optB88-vdW and RPBE are single points on those structures. optB88-vdW is close kin to rev-vdW-DF2, so their agreement shows little. RPBE has no dispersion, so it binds large fragments too weakly, to the slab and to each other. A star marks what is adsorbed. Energies are electronic, with no zero-point energy unless they say so. PET-MAD ran with D3 dispersion. The slab is Ir150, with its lowest 100 atoms held, in a cell of 1.61 nm² by 30 Å, with a dipole correction. Its k-mesh is 2×2 shifted for structures and 3×3 shifted for energies, which are extrapolated from a Gaussian smearing of 0.2 eV. Each energy had a search for lower electronic states. rev-vdW-DF2's also tested for a magnet, and the other methods have spin only where it found one. In a bond or a structure the slab's atoms are marked (s) and the layer's (l), and z is from the slab's highest atom under the layer alone. Atoms count as bonded within 1.22 times the sum of their covalent radii plus 0.1 Å, and hollows of different stacking aren't told apart. Wavenumbers are with the slab held still, so by the reduced mass the stretch of a bond to one of its atoms is too low, by up to about half where that atom is much the lighter. The layer is held still too, so the stretch of a heavy atom's bond to one of its light atoms can be several times too low. The layer's copies are spectators, and whatever the equation names is added to them. Every structure has that same count, which stay whole on the slab but are arranged anew, and its energy is taken against the layer alone, as its own search arranged it, which needn't be the lowest way. What is added can squeeze the spectators into the rest of a small cell, which can cost more than on a wide face at this coverage. Only a metal atom that is added, bare or in a complex, may bond to spectators, and not if one of its ligands is their like. Any other bond to one counts as another species, and so as another step. Whether such a layer would form, or last at a process's temperature, isn't tested here.", "the_layer_alone_in_rev-vdW-DF2": {"copies_by_their_bonds": {"C to 1 Ir; O to 1 Ir (×2)": 3, "C to 1 Ir (×2); O to 1 Ir (×2)": 2}}, "known_errors": ["Against 9 binding energies of H, O and small molecules on Ru, Rh and Ir, derived from measurements, the mean absolute error was 0.33 eV (29% of the mean size) in rev-vdW-DF2, 0.49 (43%) in r²SCAN+rVV10, 0.33 (29%) in optB88-vdW and 0.29 (25%) in RPBE. In rev-vdW-DF2, all of them were too strong. RPBE's error is mostly that of NH₃ and two alkanes, which it binds too weakly or not at all. In rev-vdW-DF2, 7 differences between them of over 0.2 eV (0.61 on average) were 25% off, and 100% had the right sign. So rev-vdW-DF2 missed our pass mark (0.2 eV and 25%, with differences under 50% off and 85% right in sign). Trends between faces are barely tested. No measured case had a halogen, a precursor or a large ligand, or was on Mo or a compound.", "That check is of clean faces. Among spectators only two values were checked, water's binding among O on Ru and CO's barrier to burning among O on Rh (with 0.44 of a layer, against the measured 0.5), and the mean absolute error was 0.18 eV (20% of the mean size) in rev-vdW-DF2, 0.33 (37%) in r²SCAN+rVV10, 0.18 (21%) in optB88-vdW and 0.27 (30%) in RPBE. These are too few for a pass.", "A lower arrangement may exist. A fragment that is no step's reactant has seldom had such a start.", "Of 161 random states and tops on covered faces, a search twice as long from another seed found one lower by over 0.1 eV for 29 (18%), by 1.12 eV at most, and only a higher one for 25. It found one for 1 of the 2 that had none.", "In 14 random cases with no spin in the narrower cells, VASP's r²SCAN+rVV10 gave the saddles' heights over their two ends within 0.008 eV of this program's on average (1.0% of their mean size), and 0.04 eV at worst."], "search": "The learned potential PET-MAD relaxed 73 starts, and then 32 changes to the lowest. Some were set aside, as two spectators came within bonding distance (5 starts); a spectator broke up (1 start). Another learned potential relaxed the lowest again. DFT relaxed 4 of the proposed structures.", "reaction": "I(g) → I*", "its_energy_eV": {"covered": {"rev-vdW-DF2": -2.65, "r²SCAN+rVV10": -2.86, "optB88-vdW": -2.45, "RPBE": -1.29, "range": "1.57 eV, 68% of their mean size (0.41 eV without RPBE)", "signs": "agree"}, "clean": {"rev-vdW-DF2": -3.13, "r²SCAN+rVV10": -3.35, "optB88-vdW": -3.02, "RPBE": -2.37}}, "rise_from_the_clean_face_eV": {"rev-vdW-DF2": 0.47, "r²SCAN+rVV10": 0.49, "optB88-vdW": 0.56, "RPBE": 1.08, "range": "0.61 eV, 94% of their mean size (0.09 eV without RPBE)", "signs": "agree"}, "in_rev-vdW-DF2": {"bonded": "I to 3 Ir", "bonded_on_the_clean_face": "I to 3 Ir", "bonds_to_the_slab_Å": {"I1–Ir(s)": [2.73, 2.8, 2.98]}, "bader_charge_e": -0.1, "work_function_eV": {"the_layer_alone": 3.24, "with_it": 3.37}, "wavenumbers_cm-1": "43 73 109", "to_the_nearest_spectators_Å": ["I1–H(l) 2.71", "I1–H(l) 3.15", "I1–H(l) 3.19"], "structure_Å": "I1 0.00 0.00 2.17; Ir(s) -1.14 0.85 -0.16; Ir(s) 0.26 -1.54 -0.16; Ir(s) 1.65 0.85 -0.17; H(l) 2.30 -1.40 2.48; H(l) -2.88 0.92 3.05; H(l) -1.83 -2.04 3.80"}, "notes": ["Some of the clean face's values are from a cell of another width."], "run_times": ["a search for a fragment's layers with the learned potential PET-MAD (276 atoms): 7,503 s on 16 vCPUs (AMD EPYC).", "anneals by molecular dynamics, and relaxations with a learned potential, and not DFT (220 atoms): 168 s on one shared H100.", "relaxations with a learned potential, and not DFT, 2 runs (220 to 221 atoms): 3 to 5 s each on one shared H100.", "rev-vdW-DF2 relaxation of a slab in our DFT code, 9 runs (220 to 221 atoms): 415 to 1,259 s each on 16 vCPUs (AMD EPYC, Intel Xeon).", "a run of our DFT code that needed more memory (220 atoms): 724 s on 32 vCPUs (AMD EPYC).", "rev-vdW-DF2 single point on a slab in our DFT code, with a search for lower electronic states (220 atoms): 925 s on 60 vCPUs (Intel Xeon).", "a search for a fragment's poses with the learned potential PET-MAD (151 atoms): 91 s on 16 vCPUs (Intel Xeon).", "a search for a fragment's poses among spectators with the learned potential PET-MAD (221 atoms): 1,607 s on 16 vCPUs (Intel Xeon).", "rev-vdW-DF2 single point on a slab in our DFT code, with a search for lower electronic states, 2 runs (220 to 221 atoms): 967 to 3,268 s each on 32 vCPUs (AMD EPYC, Intel Xeon).", "r²SCAN+rVV10 single point on a slab in our DFT code, with a search for lower electronic states, 2 runs (220 to 221 atoms): 403 to 532 s each on 32 vCPUs (AMD EPYC).", "optB88-vdW single point on a slab in our DFT code, with a search for lower electronic states, 2 runs (220 to 221 atoms): 126 to 193 s each on 32 vCPUs (AMD EPYC, Intel Xeon).", "RPBE single point on a slab in our DFT code, with a search for lower electronic states, 2 runs (220 to 221 atoms): 128 to 155 s each on 32 vCPUs (AMD EPYC, Intel Xeon).", "rev-vdW-DF2 single point on a slab in our DFT code, with a search for lower electronic states (220 atoms): 176 s on 16 vCPUs (AMD EPYC).", "rev-vdW-DF2 force constants of an adsorbate by finite differences in our DFT code (221 atoms): 863 s on 16 vCPUs (Intel Xeon)."]}